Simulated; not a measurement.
{"formula": "PdPtSb2", "space_group": "P-3m1", "property": "electric field gradients and quadrupole couplings", "method": {"name": "r²SCAN", "program": "our DFT code", "known_error": "These runs use's own PAW data, which differ from the ground state's."}, "notes": ["The gradients are for atoms at rest. Vzz is the tensor's principal value of largest size. A coupling is the size of eQVzz/h, for the isotope's tabulated quadrupole moment Q (Stone, IAEA, INDC(NDS)-0833, 2021).", "Spin–orbit coupling is left out, which can move the gradients at and beside Pt and Sb. In our tests it moved some heavy elements' by next to nothing, and Bi's in Bi₂Se₃ by over half.", "We haven't compared a gradient at Pt with measurement, so the known error doesn't cover it."], "caution": "Some of these results are doubtful; see the notes after them.", "values": {"sites": {"Pd": {"Vzz_1e21_V_per_m2": -6.03, "asymmetry": 0.0, "isotope": "105Pd", "quadrupole_coupling_size_MHz": 96.2, "highest_NQR_line_MHz": 28.9}, "Pt": {"Vzz_1e21_V_per_m2": -3.68, "asymmetry": 0.0, "Vzz_axis": "along c (towards a neighbouring Pd)"}, "Sb": {"Vzz_1e21_V_per_m2": 2.96, "asymmetry": 0.0, "isotope": "121Sb", "quadrupole_coupling_size_MHz": 38.8, "highest_NQR_line_MHz": 11.6}}}, "structure": {"cell": {"a": 4.127, "c": 5.638}, "sites": [["Pd", "1a", 0, 0, 0], ["Pt", "1b", 0, 0, 0.5], ["Sb", "2d", "1/3", "2/3", 0.2585]], "relaxed_in": "r²SCAN", "starting_structure": "a guess, made by putting other elements into another crystal's structure, and relaxing or resizing it with learned potentials"}, "ground_state": {"method": "r²SCAN", "program": "our DFT code", "energy_above_hull_meV_per_atom": 39, "magnetic_order": "none"}, "notes_on_the_results": {"notes": ["By Löwdin's projections in our DFT code, Pt's d orbitals hold 9.05 electrons, and dxy + dx²−y² − (dxz + dyz)/2 − dz² is −0.02, with z along the axis of Vzz. These counts move charge from anions to cations, so they compare only between sites with like neighbours, and to about 0.03 electron. A positive imbalance makes Vzz more positive, but uneven p orbitals, which aren't counted, often outweigh it.", "The gradient at Pd and Pt is what is left of large parts that cancel. In our repeats of gradients over 0.3 × 10²¹ V/m² that passed our other checks, our DFT code's and VASP's sizes differed by over a quarter at 3 of 36 sites of Pd.", "At Pd and Sb, a coarser mesh of k-points may change the gradient by up to a quarter, or by 0.04 × 10²¹ V/m² where it is small."]}, "run_times": {"this_property": ["Our DFT code, r²SCAN single point with electric field gradients (4 atoms, 13,122 k-points): 2.2 min on 4 vCPUs (Intel Xeon).", "Our DFT code, r²SCAN single point with electric field gradients on a coarser k-mesh as a check (4 atoms, 6,000 k-points): 2.0 min on 4 vCPUs (Intel Xeon).", "Our DFT code, r²SCAN single point (4 atoms, 3,072 k-points): 24 s on 4 vCPUs (AMD EPYC).", "Together these used 18 vCPU-minutes."]}}